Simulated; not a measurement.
{"series": "S adatoms on faces of Au", "what_changes": "the face", "about": "These values are gathered from the members' own records, and the series may have further members that aren't given here. A pair of members is compared in the methods that have both. The methods disagree on it if two put it in opposite orders, each by more than any stated margin, and it's otherwise too close to tell if one is within that margin. Signs are counted likewise. A percentage is null where the mean size is within the margin. Agreement between methods doesn't show that they're right.", "quantities": [{"quantity": "barrier for hopping, in the easiest direction, in eV", "methods_and_checks": ["Plane-wave PAW in the DFT code. Sites and paths were searched on a learned potential that was corrected to each member's first method, and were converged in every semilocal one, while any hybrid's values are single points. A barrier for hopping is the highest saddle on the lowest route that was found from the adatom's lowest site to a copy of it, less that site's energy. On flat faces, mostly of metals, r²SCAN+rVV10's barriers have a median error of 26% against 87 measurements, which misses our mark of 20%."], "members": [{"member": "Au(100)", "r²SCAN+rVV10": 0.443, "PBEsol": 0.51, "RPBE": 0.345}, {"member": "Au(111)", "r²SCAN+rVV10": 0.474, "PBEsol": 0.48, "RPBE": 0.451}], "agreement": {"margin": 0.02, "all methods": {"on_each_member's_sign": {"agree": 2, "disagree": 0}, "on_each_pair's_order": {"agree": 0, "disagree": 1}}, "PBEsol against r²SCAN+rVV10": {"on_each_member's_sign": {"agree": 2, "disagree": 0}, "on_each_pair's_order": {"agree": 0, "disagree": 1}, "mean_difference": 0.0365, "mean_absolute_difference_as_percent_of_the_mean_size": 8.0, "mean_absolute_difference_in_changes_between_members_as_percent_of_their_mean_size": 196.8}, "RPBE against r²SCAN+rVV10": {"on_each_member's_sign": {"agree": 2, "disagree": 0}, "on_each_pair's_order": {"agree": 1, "disagree": 0}, "mean_difference": -0.0605, "mean_absolute_difference_as_percent_of_the_mean_size": 13.2, "mean_absolute_difference_in_changes_between_members_as_percent_of_their_mean_size": 241.9}}}, {"quantity": "adsorption energy, in eV", "methods_and_checks": ["Plane-wave PAW in the DFT code. Sites and paths were searched on a learned potential that was corrected to each member's first method, and were converged in every semilocal one, while any hybrid's values are single points. An adsorption energy is from the clean slab and the free atom, and is negative where the atom binds. Against 26 measured adsorption energies of metal atoms, nearly all on metals, r²SCAN+rVV10's median error is 26% (0.53 eV; always guessing the measured median gives 15%), and it binds too strongly in 21. That misses our mark of 10%."], "members": [{"member": "Au(100)", "r²SCAN+rVV10": -3.913, "PBEsol": -4.271, "RPBE": -3.236}, {"member": "Au(111)", "r²SCAN+rVV10": -3.891, "PBEsol": -4.199, "RPBE": -3.3}], "agreement": {"margin": 0.02, "all methods": {"on_each_member's_sign": {"agree": 2, "disagree": 0}, "on_each_pair's_order": {"agree": 0, "disagree": 1}}, "PBEsol against r²SCAN+rVV10": {"on_each_member's_sign": {"agree": 2, "disagree": 0}, "on_each_pair's_order": {"agree": 1, "disagree": 0}, "mean_difference": -0.333, "mean_absolute_difference_as_percent_of_the_mean_size": 8.5, "mean_absolute_difference_in_changes_between_members_as_percent_of_their_mean_size": 227.3}, "RPBE against r²SCAN+rVV10": {"on_each_member's_sign": {"agree": 2, "disagree": 0}, "on_each_pair's_order": {"agree": 0, "disagree": 1}, "mean_difference": 0.634, "mean_absolute_difference_as_percent_of_the_mean_size": 16.2, "mean_absolute_difference_in_changes_between_members_as_percent_of_their_mean_size": 390.9}}}]}